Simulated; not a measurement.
{"formula": "Sr2PdCuGa4", "space_group": "Amm2", "property": "surface energy and work function", "of": {"face": "(0 0 1)", "terminations": ["Sr, with 2 Ga at 1.40 Å and Pd at 1.97 Å beneath it as cut", "Sr, with 2 Ga at 1.36 Å beneath it as cut"]}, "method": {"name": "r²SCAN on a slab", "program": "dft", "known_error": "In our r²SCAN tests, work functions were 0.2 eV too low on average and up to 0.7 (37 faces of 16 crystals), and five elements' mean surface energies within 21% of measurement; compounds' are untested."}, "notes": ["The surface stress is rough: in our test on one face of a metal, it went from 0.8 to 1.9 N/m with the mesh and the thickness.", "The cut breaks 26.7 Sr–Ga (3.52 to 3.59 Å), 6.7 Sr–Sr (3.79 Å), 3.3 Sr–Cu (3.14 Å) and 3.3 Sr–Pd (3.13 Å) bonds per nm², for the two new faces together.", "The slab's two sides differ, so its energy and stress are their means, and any pair of numbers is in the order of the terminations.", "The slab is bare and stoichiometric. A learned potential (PET-OMat) chose its cut and starting positions, from which r²SCAN relaxed it, with its middle held. A reconstruction may have been missed, and no other thickness was tried."], "structure": {"cell": {"a": 7.211, "b": 4.151, "c": 11.405}, "sites": [["Sr", "2a", 0, 0, 0], ["Sr", "2b", 0.5, 0, 0.1018], ["Pd", "2a", 0, 0, 0.2744], ["Cu", "2b", 0.5, 0, 0.8263], ["Ga", "4c", 0.1965, 0, 0.7242], ["Ga", "4c", 0.317, 0, 0.3811]], "relaxed_in": "r²SCAN", "starting_structure": "a calculated one from the Open Quantum Materials Database", "slab": {"atoms": 24, "thickness_A": 17.1, "surface_cell": {"a": 4.15, "b": 7.21, "gamma": 90.0}}}, "values": {"mean_surface_energy_J_per_m2": 0.72, "work_function_eV": [2.15, 2.28], "mean_tensile_surface_stress_averaged_over_directions_N_per_m": 0.4, "outer_atoms_move_out_from_slab_middle_A": [{"Sr": -0.19}, {"Sr": -0.2}]}, "ground_state": {"method": "r²SCAN", "program": "dft", "energy_above_hull_meV_per_atom": 42, "magnetic_order": "none"}, "run_times": {"this_property": ["The learned potential PET-OMat, first guess at the structure, which DFT may not use (8 atoms): 8 s on 4 vCPUs (AMD EPYC).", "The learned potential PET-OMat, screening and relaxations of candidate slabs, 3 runs (at most 112 atoms): from 33 s (1 face) to 3.7 min (13 faces) on 16 vCPUs (AMD EPYC), summing to 5.0 min.", "r²SCAN relaxation in a fixed cell, 4 runs (cell with vacuum): from 34 s (16 atoms, 81 k-points, 6 steps) to 3.2 min (32 atoms, 30 k-points, 5 steps) on 16 vCPUs, summing to 7.2 min.", "r²SCAN single point, 8 runs: from 16 s (8 atoms, 1,764 k-points) to 5.0 min (32 atoms, 63 k-points, cell with vacuum) on 16 vCPUs, summing to 13 min.", "Together these used 6.6 vCPU-hours.", "These runs were for 4 cuts of its faces together."]}}